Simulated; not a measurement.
{"formula": "YSc2In3Se6", "space_group": "C2/m", "property": "surface energy and band edges", "of": {"face": "(0 0 1)", "termination": "half a plane of In, with 3 Se at 2.26 Å beneath it as cut"}, "method": {"name": "r²SCAN+rVV10 on a slab, with HSE06 for the band edges that are marked so", "program": "dft", "known_error": "In our tests on ten faces, ionisation energies were on average 0.4 eV off in HSE06 and 0.8 in r²SCAN, and up to 1.1 and 1.7 too low (MgO), and seven faces' affinities 0.3 and 0.4 eV off on average, and up to 0.9 and 1.2; the surface energy is untested."}, "notes": ["The cut leaves half of one plane on each side, and a face that ends in a whole plane can have very different values.", "The cut breaks 22.0 In–Se (3.17 to 3.24 Å) bonds per nm², for the two new faces together.", "The slab is bare and stoichiometric. A learned potential (PET-OMat) chose its cut and starting positions, from which r²SCAN+rVV10 relaxed it, with its middle held. A reconstruction may have been missed."], "caution": "The crystal's structure or ground state is in some doubt; see the notes after the results.", "structure": {"cell": {"a": 6.879, "b": 11.895, "c": 7.959, "beta": 106.67}, "sites": [["Y", "2a", 0, 0, 0], ["Sc", "4g", 0, 0.3332, 0], ["In", "2d", 0, 0.5, 0.5], ["In", "4h", 0, 0.1625, 0.5], ["Se", "4i", 0.2799, 0, 0.7994], ["Se", "8j", 0.2414, 0.1733, 0.2053]], "relaxed_in": "r²SCAN+rVV10", "starting_structure": "a calculated one from the Alexandria database", "slab": {"atoms": 72, "thickness_A": 22.9, "surface_cell": {"a": 6.87, "b": 11.91, "gamma": 90.1}}}, "values": {"surface_energy_J_per_m2": 0.24, "ionisation_energy_eV": 3.7, "electron_affinity_eV": 3.26, "ionisation_energy_hse06_eV": 3.69, "electron_affinity_hse06_eV": 2.97, "gap_at_face_eV": 0.44, "tensile_surface_stress_averaged_over_directions_N_per_m": 0.3, "outer_atoms_move_out_from_slab_middle_A": {"In": -0.39}}, "ground_state": {"method": "r²SCAN+rVV10", "program": "dft", "energy_above_hull_meV_per_atom": 40, "magnetic_order": "none"}, "notes_on_the_results": {"notes": ["The remaining notes are on the crystal's structure and ground state.", "In r²SCAN+rVV10, a gap as narrow as this crystal's is often half the real one, or less."]}, "run_times": {"this_property": ["The learned potential PET-OMat, first guess at the structure, which DFT may not use (12 atoms): 14 s on 4 vCPUs (Intel Xeon).", "The learned potential PET-OMat, screening and relaxations of candidate slabs, 3 runs (at most 128 atoms): from 70 s (1 face) to 7.2 min (16 faces) on 16 vCPUs (AMD EPYC), summing to 9.9 min.", "r²SCAN+rVV10 relaxation in a fixed cell, 6 runs (cell with vacuum): from 39 s (48 atoms, 6 k-points, 5 steps) to 1.7 min (72 atoms, 6 k-points, 6 steps) on 16 vCPUs, summing to 7.0 min.", "r²SCAN+rVV10 single point, 12 runs: from 11 s (12 atoms, 144 k-points) to 2.2 min (72 atoms, 15 k-points, cell with vacuum) on 16 vCPUs, summing to 7.5 min.", "r²SCAN+rVV10 single point with band energies, 3 runs (72 atoms, cell with vacuum): from 1.7 min (12 k-points, bands at 14 k-points) to 2.8 min (15 k-points, bands at 17 k-points) on 16 vCPUs, summing to 7.1 min.", "r²SCAN+rVV10 single point with band energies, 2 runs (12 atoms, bands at 1 k-point): 10 s (48 k-points) and 14 s (63 k-points) on 4 vCPUs (AMD EPYC).", "HSE06 single point with band energies (12 atoms, 48 k-points, bands at 4 k-points): 52 s on 16 vCPUs (AMD EPYC).", "HSE06 single point, 3 runs (48 atoms, cell with vacuum): from 2.3 min (4 k-points) to 3.4 min (6 k-points) on 16 vCPUs, summing to 8.5 min.", "Together these used 11 vCPU-hours.", "These runs were for 3 cuts of its faces together."]}}